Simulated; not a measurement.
{"formula": "PtBi2", "space_group": "Pa-3", "property": "dilute substitutional solute", "of": {"solute": "Si"}, "method": {"name": "r²SCAN+rVV10 supercell, relaxed in a fixed cell and corrected for its strain", "program": "dft", "known_error": "In pure non-magnetic metals, plain r²SCAN missed 22 measured heats of solution by 0.13 eV on average and up to 0.5, 32 changes of volume by 0.6 Å³ and up to 3.8, with transition metals' the worst, and 18 bindings with a vacancy by 0.07 eV and up to 0.2, and all three heats at saturation were 0.3 to 0.7 eV too high; no compound was checked."}, "notes": ["One atom of Si took the place of one of Bi or Pt in a supercell of 48 atoms that repeats every 11.7 Å, and the atoms were relaxed in the fixed cell. Each of two unlike sites was calculated.", "The values leave out spin–orbit coupling.", "The remaining notes are on the crystal's structure and ground state.", "A real form can lie above another if it is made at high pressure or temperature. DFT can also misrank two forms, as r²SCAN puts rutile above anatase, and hcp Co above bcc."], "structure": {"cell": {"a": 6.734}, "sites": [["Pt", "4a", 0, 0, 0], ["Bi", "8c", 0.3709, 0.3709, 0.3709]], "relaxed_in": "r²SCAN+rVV10", "starting_structure": "a measured one from the Crystallography Open Database"}, "values": {"replaces": "Bi", "heat_of_solution_from_its_element_eV": 0.13, "chemical_potential_of_the_replaced_atom_for_that_heat_from_its_element_eV": -0.26, "heat_of_solution_at_saturation_eV": 1.04, "change_of_volume_Å3_per_solute_atom": -13.4}, "ground_state": {"method": "r²SCAN+rVV10", "program": "dft", "energy_above_hull_meV_per_atom": 7, "magnetic_order": "none"}, "notes_on_the_results": {"notes": ["Its heat of solution on Bi is 0.13 eV, counted from Si (space group Fd-3m). That is for the growth of the host that favours the solute most, with a chemical potential, counted from the element at 0 K, of −0.26 eV for Bi, in equilibrium with solid PtBi from the Materials Project. The heat would be 0.96 eV on Pt, in the growth that favours each. So those differences needn't be site preferences. The Si prefers the site of Bi to that of Pt by 1.35 eV where the host is grown poorest in Bi, and the site of Bi to that of Pt by 0.56 eV where it is poorest in Pt. At saturation the heat on Bi is 1.04 eV, with chemical potentials, counted from the elements at 0 K, of −0.65 eV for Si and 0.00 eV for Bi, in equilibrium with elemental Bi and solid Pt₂Si from the Materials Project. The higher the heat at saturation, the less dissolves.", "With the Si on Bi, relaxing moves the nearest atoms: 3 Pt by 0.31 Å inwards; 1 Bi by 0.22 Å inwards. The Si ends 0.02 Å off the site, and as nearest neighbours has 3 Pt at 2.47 Å and 1 Bi at 2.82 Å. By the cell's stress and the host's bulk modulus, each atom of Si would shrink the crystal by 13.4 Å³, or 53% of a mean atom's volume. For the fixed cell's strain, 0.03 eV has been taken off its energy there. This state has no moments, and no run started with one on the solute.", "On Pt the Si would change the volume by +7.5 Å³, and has 6 Bi at 2.86 Å.", "No site between the atoms was calculated. Each cell was relaxed again after the Si had been pushed 0.3 Å off its place, so that no symmetry could hold it. That gained no more than 0.02 eV. A lower form may still have been missed. Zero-point motion and the entropy of vibrations are left out.", "The remaining notes are on the crystal's structure and ground state.", "The crystal lies 7 meV per atom above another structure of this formula, one from the Materials Project in space group Pbca.", "Spin–orbit coupling takes the ground state's density of states at the Fermi level from 0.27 to 0.20 per eV per atom."]}, "run_times": {"this_property": ["Choice of a supercell: 2 s on 16 vCPUs (AMD EPYC).", "r²SCAN+rVV10 single point, 7 runs: from 7 s (12 atoms, 500 k-points) to 4.6 min (48 atoms, 5×5×5 k-mesh) on 16 vCPUs, summing to 7.2 min.", "r²SCAN+rVV10 relaxation in a fixed cell, 6 runs (48 atoms, 3×3×3 k-mesh): from 37 s (4 steps) to 93 s (6 steps) on 16 vCPUs, summing to 5.4 min.", "Together these used 3.4 vCPU-hours.", "Its runs, timed or not, include those on the perfect crystal, but not any shared ones behind its elements' energies and its competing phases."]}}